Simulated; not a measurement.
{"formula": "CoZrSbO6", "space_group": "P4_2nm", "property": "magnetic ground state among collinear orders", "method": {"name": "r²SCAN+U (U = 2.3 eV on Co)", "program": "dft", "known_error": "On oxides and halides with a U in our tests, it told rightly whether a magnet has a net moment or is an antiferromagnet in 158 of 184, missed measured ordered moments by 0.3 μB on average, and gave an order to 10 of 11 that really have none. Its competing phases and elements may have used any of our builds. Put on one zero, their energies agreed within 0.13 meV per atom in nine of ten, but about one magnetic run in fifty ended in another state."}, "notes": ["The moments are spins alone, and a site's is that within a sphere whose radius is about 0.4 of its atom's shortest bond.", "A label such as O1 counts that element's sites, in the structure's order.", "The values with spin–orbit coupling rest on a further run, with no atom moved and the spins started along c. All the others leave it out.", "In our tests on oxides, the gap in r²SCAN with a U missed measured ones by 0.5 eV on average, and was about as often too wide as too narrow."], "caution": "Some of these results are doubtful; see the notes after them.", "structure": {"cell": {"a": 4.704, "c": 9.405}, "sites": [["Co", "2a", 0, 0, 0], ["Zr", "2a", 0, 0, 0.3307], ["Sb", "2a", 0, 0, 0.6681], ["O", "4c", 0.1878, 0.1878, 0.832], ["O", "4c", 0.2008, 0.2008, 0.5089], ["O", "4c", 0.2029, 0.2029, 0.1654]], "relaxed_in": "r²SCAN+U (U = 2.3 eV on Co)", "starting_structure": "a calculated one from the Alexandria database"}, "values": {"magnetic_order": "antiferromagnetic", "kind_of_order_is_decided_in_this_method": false, "net_moment_μB_per_formula_unit": 0.0, "site_moments_μB": {"Co": [3.07, -3.07], "O1": [0.1, -0.1], "O2": [0.12, -0.12], "O3": [0.08, -0.08]}, "with_spin_orbit": {"sizes_of_spin_moments_μB": {"Co": 3.07}}, "without_it_on_the_same_k_points": {"sizes_of_spin_moments_μB": {"Co": 3.07}}, "list_of_orders": [{"order": "the ground state's order (spins opposed in half of the Co–Co pairs at 4.70 Å and half at 5.76 Å)", "energy_meV_per_magnetic_atom": -14.8}, {"order": "spins opposed in none of the Co–Co pairs at 4.70 Å and all at 5.76 Å", "energy_meV_per_magnetic_atom": -2.1}, {"order": "spins opposed in all of the Co–Co pairs at 4.70 Å and half at 5.76 Å", "energy_meV_per_magnetic_atom": -1.2}, {"order": "spins opposed in none of the Co–Co pairs at 4.70 Å and half at 5.76 Å", "energy_meV_per_magnetic_atom": -1.0}, {"order": "parallel spins", "energy_meV_per_magnetic_atom": 0}]}, "ground_state": {"method": "r²SCAN+U", "program": "dft", "energy_above_hull_meV_per_atom": 79}, "notes_on_the_results": {"notes": ["By their coarse meshes of k-points, the list's energies can be several meV off.", "Spins are opposed in half of the Co–Co pairs at 4.70 Å and in half at 5.76 Å. The spins form (100) layers 2.4 Å apart, two up and two down.", "This is the lowest state found from eight collinear starts. The list's distances and energies, per Co, are from rougher runs with fewer k-points, on the structure relaxed from parallel spins. With the full k-points, and relaxed only where that promised a gain, this state lies 14.7 meV per Co below parallel spins. Relaxing this order promised next to no gain, so its structure is the one to which the parallel start relaxed. The list leaves out the state without moments, which lies at +401.", "The electrons with a U may settle in several states, and this is the lowest that a search found in this cell."]}}